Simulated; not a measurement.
{"formula": "Ag2Zr(PO4)2", "space_group": "P-3", "property": "band gap", "method": {"name": "HSE06, without phonons or spin–orbit coupling, but for the values that name the coupling", "program": "dft"}, "values": {"band_gap_eV": 4.77, "gap_type": "indirect", "valence_top_at": "M", "conduction_bottom_at": "Γ", "least_direct_gap_eV": 4.87, "least_direct_gap_at": "Γ", "band_gap_with_spin_orbit_eV": 4.71}, "structure": {"cell": {"a": 5.044, "c": 8.418}, "sites": [["Ag", "2d", "1/3", "2/3", 0.3471], ["Zr", "1a", 0, 0, 0], ["P", "2d", "1/3", "2/3", 0.7886], ["O", "2d", "1/3", "2/3", 0.6105], ["O", "6g", 0.0654, 0.3631, 0.8544]], "relaxed_in": "r²SCAN", "starting_structure": "a calculated one, made by putting other elements into a structure from the Materials Project or the Crystallography Open Database and relaxing it with the learned potential PET-OMat"}, "ground_state": {"method": "r²SCAN", "program": "dft", "energy_above_hull_meV_per_atom": 51, "band_gap_eV": 3.43, "magnetic_order": "none"}, "notes_on_the_results": {"notes": ["The gap with spin–orbit coupling is HSE06's, less the 0.06 eV that the coupling takes from the gap in r²SCAN on this structure."], "on_the_method": {"known_error": "In our tests on crystals other than halides to which it gave 4 to 6 eV, HSE06 missed 14 measured band gaps by 0.4 eV on average, nearly always too narrow, and 28 edges of absorption by as much, either way."}}, "run_times": {"this_property": ["HSE06 single point with band energies (13 atoms, 36 k-points, bands at 3 k-points): 16 s on 16 vCPUs (AMD EPYC).", "r²SCAN+SOC single point with band energies (13 atoms, 75 k-points, with a search for the band edges over many further k-points): 10 s on 16 vCPUs (AMD EPYC).", "Together these used 6.9 vCPU-minutes.", "Of these, the runs added for a study of the band edges with spin–orbit coupling (methods run: r²SCAN+SOC) used 2.7 vCPU-minutes.", "A calculation may also rest on runs that weren't added for it."]}}